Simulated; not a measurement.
{"formula": "Ca2Ni3Sn5", "space_group": "Ibam", "property": "plasma frequency and Fermi velocity", "method": {"name": "r²SCAN", "program": "The DFT code and BoltzTraP2 26.3.1", "known_error": "In our tests on 28 metals, its plasma frequencies missed the measured ones by 13% in the median and were mostly too high, most of all in the magnets Fe and FeSn, at 1.7 and 2.6 times the measured."}, "notes": ["BoltzTraP2 interpolated the bands from 1619 irreducible k-points. The sums over the Fermi surface are at 300 K, without spin–orbit coupling. The plasma frequency is Drude's, unscreened. All electrons are taken to have one mean free path λ, which isn't calculated. Correlations that make electrons heavier are left out."], "structure": {"cell": {"a": 10.65, "b": 12.4, "c": 6.36}, "sites": [["Ca", "8j", 0.2352, 0.3519, 0], ["Ni", "4a", 0, 0, 0.25], ["Ni", "8j", 0.1082, 0.6353, 0], ["Sn", "4b", 0.5, 0, 0.25], ["Sn", "8g", 0, 0.2323, 0.25], ["Sn", "8j", 0.1652, 0.0859, 0]], "relaxed_in": "r²SCAN", "starting_structure": "a calculated one from the Alexandria database"}, "values": {"plasma_frequency_eV": 3.38, "rms_fermi_velocity_1e5_m_per_s": 4.87, "resistivity_times_mean_free_path_1e-16_ohm_m2": 22.4, "lowest_plasma_frequency_eV": 3.32, "highest_plasma_frequency_eV": 3.45, "resistivity_times_mean_free_path_along_best_axis_1e-16_ohm_m2": 21.7, "resistivity_times_mean_free_path_along_worst_axis_1e-16_ohm_m2": 23.3}, "ground_state": {"method": "r²SCAN", "program": "dft", "energy_above_hull_meV_per_atom": 31, "magnetic_order": "none"}, "notes_on_the_results": {"notes": ["The plasma frequency is 3.45 eV along b, 3.37 along a and 3.32 along c, with a root mean square of 3.38. On their own k-mesh, these sums have 0.39 states per eV and atom at the Fermi level.", "The resistivity times λ is 21.7 × 10⁻¹⁶ Ω m² along b, 22.2 along a and 23.3 along c, with a harmonic mean of 22.4."]}, "run_times": {"this_property": ["r²SCAN single point with band energies, 10 runs (20 atoms, 144 k-points): from 22 s (bands at 38 k-points) to 3.2 min (bands at 320 k-points) on 16 vCPUs (Intel Xeon), summing to 19 min.", "BoltzTraP2, band interpolation and Boltzmann transport, 5 runs (20 atoms, 7 bands): from 3 s (38 irreducible k-points) to 21 s (1,619 irreducible k-points) on 4 vCPUs (AMD EPYC), summing to 36 s.", "Together these used 5.0 vCPU-hours."]}}